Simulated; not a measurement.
{"formula": "Y4CBiSb", "space_group": "Cmcm", "property": "Mössbauer parameters", "of": {"nucleus": "121Sb"}, "method": {"name": "r²SCAN+rVV10", "program": "dft", "known_error": "In our tests its isomer shifts missed 16 measured ones by 0.5 mm/s on average, and its quadrupole couplings missed 83 measured ones of various elements, three of them Sb's, by 10% in the median."}, "notes": ["The parameters are for atoms at rest. Velocities are for the γ ray of 37.13 keV. The coupling is eQVzz, for the ground level's tabulated quadrupole moment Q of −543 mb (Stone, IAEA, INDC(NDS)-0833, 2021).", "The hyperfine field rests on the calculated magnetic order, leaves out its orbital and dipolar parts, and isn't given as a value. At Sb in Pd₂MnSb it was 15% too large (Phys. Rev. C 13, OSTI 7362589).", "The isomer shift is against InSb, from the density at the nucleus by a straight line that is fitted to the measured shifts of 16 sites. In our tests that line put InSb itself at +0.47 mm/s, and not at zero. How well it ranks similar crystals hasn't been tested.", "Spin–orbit coupling is left out, which can move the gradients at and beside Bi and Sb. In our tests it moved some heavy elements' by next to nothing, and Bi's in Bi₂Se₃ by over half.", "The gradients are those of the magnetic state, whose order, uneven filling of the orbitals or slight distortion can give a site a gradient or an asymmetry that the structure's symmetry forbids.", "The remaining notes are on the crystal's structure and ground state.", "r²SCAN+rVV10 can give a metal moments that are too large, or that the real one lacks, and can choose the wrong order."], "values": {"sites": {"Sb": {"isomer_shift_mm_per_s": 1.76, "quadrupole_coupling_mm_per_s": 3.26, "Vzz_1e21_V_per_m2": -7.44, "asymmetry": 0.03, "Vzz_axis": "along b (towards a neighbouring Y)", "contact_hyperfine_field_T": null}}}, "structure": {"cell": {"a": 6.759, "b": 15.849, "c": 6.76}, "sites": [["Y", "4c", 0, 0.0906, 0.25], ["Y", "4c", 0, 0.4065, 0.25], ["Y", "8d", 0.25, 0.25, 0], ["C", "4c", 0, 0.2493, 0.25], ["Bi", "4c", 0, 0.6056, 0.25], ["Sb", "4c", 0, 0.8913, 0.25]], "relaxed_in": "r²SCAN+rVV10", "starting_structure": "a calculated one from the Alexandria database"}, "ground_state": {"method": "r²SCAN+rVV10", "program": "dft", "energy_above_hull_meV_per_atom": 27, "magnetic_order": "ferromagnetic", "kind_of_order_is_decided_in_this_method": false}, "notes_on_the_results": {"notes": ["At Sb the calculation gives a contact hyperfine field of −4.8 T, counted as positive along the crystal's net spin moment.", "By Löwdin's projections, Sb's valence shell holds 1.53 s and 3.98 p electrons, of which the p orbital along the axis of Vzz holds 1.36 electrons, and the two across it 1.31 each on average. These counts move charge from anions to cations, so they compare only between sites with like neighbours, and to about 0.03 electron. In our tests an imbalance of under 0.2 electron followed the gradient poorly. In a few test crystals an s electron was worth about −19 mm/s of shift, and a p electron +1."]}, "run_times": {"this_property": ["r²SCAN+rVV10 single point with electric field gradients, 2 runs (14 atoms, spin-polarised): 56 s (288 k-points) and 1.9 min (560 k-points) on 16 vCPUs (AMD EPYC).", "r²SCAN+rVV10 single point (14 atoms, 256 k-points, spin-polarised): 3.6 min on 16 vCPUs (AMD EPYC).", "Together these used 1.7 vCPU-hours."]}}